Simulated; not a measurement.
{"formula": "Ca4TiN4", "space_group": "P-1", "property": "point defect", "of": {"defect": "N vacancy", "site": ["N", "2i", 0.0294, 0.2916, 0.8898]}, "method": {"name": "DD-RSH-CAM supercell at one k-point, with the atoms held where r²SCAN left them after a search in PBEsol, and corrected for its size", "program": "Our DFT code for the hybrid's energies, with VASP 6.6.1 for the search and the defect's orbitals, our DFT code for the band gap and the permittivities, and pydefect 0.10.1 for the correction", "known_error": "Seven anion vacancies' levels were 0.2 eV from measured ones on average. Those checks against measurement, and any on this hybrid's levels in the notes, took its energies from VASP, and weren't repeated with our DFT code's, which are used here."}, "notes": ["Only the nearest neighbours are listed, so longer bonds may be left out.", "The remaining notes are on the crystal's structure and ground state.", "The gap in r²SCAN is typically 20 to 30% too narrow, by our tests."], "caution": "Some of these results are doubtful; see the notes after them.", "values": {"host_band_gap_eV": 2.84, "stable_charges": [3, 1, 0], "further_charges_may_be_stable": true, "transition_levels": [{"charges": "+3/+1", "above_valence_band_eV": 1.1, "below_conduction_band_eV": 1.74}, {"charges": "+1/0", "above_valence_band_eV": null, "below_conduction_band_eV": null}]}, "structure": {"cell": {"a": 5.972, "b": 6.009, "c": 8.957, "alpha": 71.69, "beta": 79.55, "gamma": 67.97}, "sites": [["Ca", "2i", 0.2287, 0.4204, 0.3231], ["Ca", "2i", 0.2358, 0.9543, 0.1063], ["Ca", "2i", 0.2611, 0.7703, 0.5189], ["Ca", "2i", 0.2706, 0.5191, 0.9274], ["Ti", "2i", 0.284, 0.1523, 0.7435], ["N", "2i", 0.0294, 0.2916, 0.8898], ["N", "2i", 0.1186, 0.1674, 0.5718], ["N", "2i", 0.482, 0.3649, 0.696], ["N", "2i", 0.487, 0.824, 0.8639]], "relaxed_in": "r²SCAN", "starting_structure": "a measured one from the Crystallography Open Database"}, "ground_state": {"method": "r²SCAN", "program": "our DFT code", "energy_above_hull_meV_per_atom": 0, "magnetic_order": "none"}, "notes_on_the_results": {"notes": ["Charges from +3 to −1 were calculated, in a supercell of 54 atoms whose images lie 9.8 Å apart. There, at one mean-value k-point, away from Γ, VASP relaxed twelve defect structures with PBEsol, and then, with r²SCAN, the best at each charge that the defect held. A relaxation stops, often at its first step in the second functional, once it is predicted to gain under 4 meV more in the first or 8 meV in the second, and that gain is counted. One that runs out of steps may have up to 50 meV left. The size correction (after Kumagai and Oba) uses a static permittivity of 14.0 to 18.1 by axis. Of three sites it is on the one that is lowest at a charge of +3, by 0.62 and 1.16 eV in PBEsol. Its other charges were started only there, and on another site its levels may differ. Of the four sites that N has, only three were calculated.", "VASP then ran DD-RSH-CAM on five of the defect's structures and on the perfect cell, with the atoms held. Those are the states that were stable in r²SCAN or might become so, and the hybrid hasn't tested any other charge. The valence-band top is the perfect cell's highest level, moved by r²SCAN's step from its k-point to the true top, and the gap of 2.8 eV is DD-RSH-CAM's by our DFT code. DD-RSH-CAM's share of exact exchange falls from 100% at short range to 18% at long range, which is the inverse of the crystal's electronic permittivity, and is half way between at 0.4 Å. Where a band edge is made of d levels whose shell isn't full, DD-RSH-CAM's gap can be far too wide: by 1 to 3 eV in the monoxides from MnO to NiO (Liu et al., 2020, J. Phys.: Condens. Matter 32, 015502). In our tests it is 0.7 eV too wide in TiO₂, whose shell is empty, and in LiCoO₂, whose cobalt has no moment, it is 6.5 eV where HSE06 gives 4.2. Our DFT code then ran each of VASP's DD-RSH-CAM supercells again, with its own PAW files, starting from VASP's spins, and sought no other spin. The hybrid's energies and forces, the potentials for its size corrections and the perfect cell's levels are all our DFT code's. VASP's runs give only the shapes and heights of the defect's orbitals, which decide whether a state counts, and the atoms' shares of the spin.", "As the Fermi level rises through the gap, the defect's charge seems to go from +3 to +1, then 0. (+3/+1) lies 1.10 eV above the valence-band top and 1.74 eV below the conduction-band bottom. It takes more than one electron at once, but there the charge +2 lies 0.08 eV higher, so near that a negative U isn't shown. It isn't known whether the defect can turn negative.", "At a charge of +3, one N atom nearby moves 1.8 Å towards the site, and then has 2 Ti at 2.09 to 2.13 Å and 3 Ca at 2.37 to 2.55 Å. At a charge of +1, its nearest Ti (at first 1.93 Å away) moves about 0.1 Å outwards. At a charge of 0, with one unpaired electron and 47% of the atoms' spin on one Ti, its nearest Ti (at first 1.93 Å away) moves about 0.15 Å outwards.", "At a charge of +1, DD-RSH-CAM leaves a force of 0.9 eV/Å, net of any in the perfect cell, on an atom, so that state might gain up to some tenths of an eV by relaxing.", "The study in r²SCAN has these doubts, which the hybrid hasn't tested. A separate search, for the crystal's doping limits, found this defect lower, with a formation energy at the valence-band top of 3.16 eV at a charge of −1, though perhaps on another site. So a stable charge or a level may be missing or wrong here.", "At some charges this defect may have a lower structure than the one that is described here, on this site or another. So the values that this is likeliest to change aren't given, and the others are for the structures that were found."]}, "run_times": {"this_property": ["Our DFT code, r²SCAN DFPT permittivity and Born charges with their ground state (18 atoms, 60 k-points, further k-points of its own for the field's response): 24 s on 16 vCPUs (AMD EPYC).", "Our DFT code, RPA@r²SCAN dielectric matrix at one q-point with its ground state (18 atoms, 4 k-points, 1,177 empty bands, 150 eV screening cutoff): 41 s on 16 vCPUs (AMD EPYC).", "Our DFT code, DD-RSH-CAM single point (18 atoms, 32 k-points): 2.1 min on 16 vCPUs (AMD EPYC).", "Our DFT code, r²SCAN single point (18 atoms, 32 k-points): 10 s on 4 vCPUs (AMD EPYC).", "Our DFT code, HSE06 single point (18 atoms, 32 k-points): 2.0 min on 16 vCPUs (AMD EPYC).", "Our DFT code, r²SCAN single point with band energies (18 atoms, 75 k-points, bands at 4 k-points): 7 s on 16 vCPUs (AMD EPYC).", "Our DFT code, r²SCAN DFPT Γ-point phonons, permittivity and Born charges with their ground state (18 atoms, 60 k-points, further k-points of its own for the field's response): 84 s on 16 vCPUs (AMD EPYC).", "pydefect, finite-size charge corrections, 21 runs: 2 to 4 s each on 4 vCPUs, summing to 49 s.", "Our DFT code, DD-RSH-CAM single point of a supercell, 6 runs (1 k-point): from 2.1 min (53 atoms) to 14 min (53 atoms, spin-polarised) on 4 vCPUs (Intel Xeon), summing to 42 min.", "Its runs, timed or not, include those on the perfect crystal, and the semilocal search for the defect's structures."]}}